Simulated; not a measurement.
{"formula": "La2SiO5", "space_group": "P2_1/c", "property": "point defect", "of": {"defect": "C on O's site", "site": ["O", "4e", 0.2916, 0.0725, 0.3674]}, "method": {"name": "r²SCAN supercell at one k-point, searched from several starting structures in PBEsol, corrected for its size, and set against HSE06's band edges", "program": "VASP 6.6.1, with our DFT code for the band edges and the permittivity, and pydefect 0.10.1 for the correction", "known_error": "Twenty-four acceptors' levels were 0.26 eV from measured ones on average, and mostly too deep; formation energies were 0.5 eV off for Schottky and Frenkel pairs, nearly all in halides, and a like calculation of neutral oxygen vacancies was 0.8 eV off."}, "notes": ["The remaining notes are on the crystal's structure and ground state.", "The gap in r²SCAN is typically 20 to 30% too narrow, by our tests."], "caution": "Some of these results are doubtful; see the notes after them.", "structure": {"cell": {"a": 9.307, "b": 7.591, "c": 7.023, "beta": 108.86}, "sites": [["La", "4e", 0.0106, 0.125, 0.233], ["La", "4e", 0.3895, 0.1566, 0.0947], ["Si", "4e", 0.299, 0.5755, 0.0421], ["O", "4e", 0.112, 0.1269, 0.9531], ["O", "4e", 0.1207, 0.6313, 0.9944], ["O", "4e", 0.2916, 0.0725, 0.3674], ["O", "4e", 0.3656, 0.0372, 0.7515], ["O", "4e", 0.4087, 0.7412, 0.0529]], "relaxed_in": "r²SCAN", "starting_structure": "a calculated one from the Materials Project"}, "values": {"host_band_gap_eV": 6.24, "stable_charges": null, "transition_levels": [{"charges": "+4/+3", "above_valence_band_eV": 2.55, "below_conduction_band_eV": 3.68}, {"charges": "+3/+2", "above_valence_band_eV": 3.01, "below_conduction_band_eV": 3.23}, {"charges": "+2/0", "above_valence_band_eV": null, "below_conduction_band_eV": null}, {"charges": "0/-1", "above_valence_band_eV": null, "below_conduction_band_eV": null}, {"charges": "-1/-2", "above_valence_band_eV": 3.75, "below_conduction_band_eV": 2.48}], "formation_energy_with_fermi_level_at_valence_band_top_eV": {"+4": -7.63, "+3": -5.08, "+2": -2.07, "+1": 1.16, "0": null, "-1": 7.06, "-2": 10.81}, "formation_energy_with_fermi_level_in_mid_gap_eV": null, "growth_for_these_energies": {"favours_the_defect": "most", "chemical_potentials_from_elements_at_0_K_eV": {"C": 0.0, "O": -4.9}, "in_equilibrium_with": ["elemental C", "solid La₄SiO₈ (structure by analogy)", "solid SiC from the Materials Project"]}, "unpaired_electrons": {"+4": 0, "+3": 1, "+2": 0, "0": 0, "-1": 1, "-2": 0}, "capture_of_a_carrier": {"charge_before": 3, "captures": "electron", "zero_phonon_line_eV": 3.23, "relaxation_energy_eV": 1.22, "mean_phonon_energy_meV": 71, "huang_rhys_factor": 17.1, "classical_barrier_to_nonradiative_capture_eV": 0.83, "emission_peak_if_radiative_eV": 2.01, "emission_width_at_300_K_eV": 0.74}}, "ground_state": {"method": "r²SCAN", "program": "our DFT code", "energy_above_hull_meV_per_atom": 0, "magnetic_order": "none"}, "notes_on_the_results": {"notes": ["Charges from +4 to −2 were calculated, in a supercell of 64 atoms whose images lie 9.7 Å apart. There, at one mean-value k-point, away from Γ, VASP relaxed 22 defect structures with PBEsol, and then, with r²SCAN, the best at each charge that the defect held. A relaxation stops, often at its first step in the second functional, once it is predicted to gain under 4 meV more in the first or 8 meV in the second, and that gain is counted. One that runs out of steps may have up to 50 meV left. The size correction (after Kumagai and Oba) uses a static permittivity of 13.3 to 15.9 by axis. Of three sites it is on the one that is lowest at a charge of −2, by 0.11 and 0.77 eV in PBEsol. Its other charges were started only there, and on another site its levels may differ. Of the five sites that O has, only three were calculated.", "Aligned by the mean electrostatic potential, HSE06's valence-band top lies 0.71 eV below r²SCAN's, and its conduction-band bottom 0.40 eV above r²SCAN's, whose gap is 5.13 eV with the supercell's settings. Unless it is said below, a deep level stays put while those edges move, so its depth changes by that edge's shift.", "At a charge of −2, it has 1 Si at 1.75 Å and 3 La at 2.37 to 2.44 Å, where O had 1 Si at 1.65 Å and 3 La at 2.46 to 2.58 Å. At a charge of −1, with one unpaired electron and 61% of the atoms' spin on one C, it has 1 Si at 1.79 Å and 3 La at 2.46 to 2.60 Å, where O had 1 Si at 1.65 Å and 3 La at 2.46 to 2.58 Å. At a charge of +2, it has 2 O at 1.45 to 1.50 Å and 1 La at 2.55 Å, where O had 1 Si at 1.65 Å and 2 La at 2.46 to 2.51 Å, and lies 0.9 Å off the site, and 2 O atoms have moved 0.8 to 1.0 Å towards the defect's site. At a charge of +3, with one unpaired electron and 44% of the atoms' spin on one C, it has 2 O at 1.36 to 1.41 Å, where O had 1 Si at 1.65 Å and 2 La at 2.46 to 2.51 Å, and lies 0.9 Å off the site, and 2 O atoms have moved 0.9 to 1.1 Å towards the defect's site. At a charge of +4, it has 2 O at 1.29 to 1.32 Å, where O had 1 Si at 1.65 Å and 2 La at 2.46 to 2.51 Å, and lies 0.9 Å off the site, and 2 O atoms have moved 1.0 to 1.2 Å towards the defect's site.", "At a charge of 0 it or the atoms near it can rearrange, but the best such structure that was found misses being stable by 0.19 eV where it comes nearest: it has 1 O at 1.62 Å, 1 Si at 1.82 Å and 1 La at 2.42 Å, where O had 1 Si at 1.65 Å and 2 La at 2.46 to 2.51 Å, and lies 0.5 Å off the site, and one O atom has moved 1.0 Å towards the defect's site.", "At a charge of +3 the defect can capture an electron from the conduction-band bottom, which frees 3.23 eV. The atoms then move, by 3.6 amu^½ Å in mass-weighted distance, and give 1.22 eV to phonons, so the emission peaks at 2.01 eV. Of that relaxation, 0.39 eV is the correction for the cell's size, mostly for the ions' polarisation beyond it. The motion and its forces are only those within the cell. By the forces that set off that motion, the phonons' mean energy is 71 meV, and so the Huang–Rhys factor is 17. That makes the band 0.69 eV wide at half its height in the cold, and 0.74 eV at 300 K. The two states' parabolas cross 0.83 eV up, which is the classical barrier to capture without light. Any error in HSE06's gap passes into these energies. Stiff modes rule the phonons' mean energy, so the Huang–Rhys factor is a lower bound. In our tests in GaN, this method's emission peaks were 0.15 to 0.9 eV too low.", "Much of the conduction-band bottom lies on La, whose 4f levels r²SCAN misplaces, so the defect's levels are less sure than usual.", "The closed shell at a charge of 0 came out unstable beside a stable open one, from whose structure it wasn't started. So a lower form or spin of it may have been missed, and its energy and levels aren't settled. That charge may be the lowest in mid-gap, so the energy there isn't settled.", "These numbers aren't settled, and are only for information. The charges that came out stable are +4, +3, +2, −1 and −2. With the Fermi level at the valence-band top, the formation energy came out at 4.21 eV at a charge of 0. Counted from the valence-band top, the runs put the level (+2/−1) at 3.04 eV. In mid-gap the formation energy came out at 3.94 eV.", "O₂ is taken as no richer than at 1000 K and 1 bar, and all else is at 0 K. With the Fermi level less than 1.91 eV above the valence-band top, or less than 0.83 eV below the conduction-band bottom, its energy is below zero, so it would form until it had pushed the Fermi level back.", "The size correction reaches 1.8 eV, so the energy at a charge of +4 is less sure. No charge more positive than +4 was calculated, though it may reach one, so a level may be missing, and the formation energy too high. Only the nearest neighbours are listed, so longer bonds may be left out. HSE06 often makes so wide a gap too narrow, by a few tenths of an eV or, in the widest, by over 2 eV, so levels may lie further from one edge or both than is given, and one just inside the true gap may be missed. The edges' error also passes into the formation energies of charged states, and of those with a shallow or localised carrier.", "The remaining notes are on the crystal's structure and ground state.", "Learned potentials relaxed some other structures of this formula and put them higher, and DFT didn't calculate them, so one may still be lower."]}, "run_times": {"this_property": ["Our DFT code, r²SCAN single point (32 atoms, 24 k-points): 11 s on 4 vCPUs (AMD EPYC).", "Our DFT code, HSE06 single point with band energies (32 atoms, 12 k-points, bands at 4 k-points): 3.3 min on 16 vCPUs (AMD EPYC).", "Our DFT code, r²SCAN single point with band energies (32 atoms, 54 k-points, bands at 4 k-points): 13 s on 16 vCPUs (Intel Xeon).", "Our DFT code, r²SCAN DFPT Γ-point phonons, permittivity and Born charges with their ground state (32 atoms, 24 k-points, further k-points of its own for the field's response): 65 s on 16 vCPUs (AMD EPYC).", "pydefect, finite-size charge corrections, 27 runs: 2 to 3 s each on 4 vCPUs, summing to 67 s.", "Its runs, timed or not, include those on the perfect crystal, and any on an element, but not those behind its hull of competing phases."]}}